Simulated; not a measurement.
{"formula": "Sr2CuO2(CO3)", "space_group": "I-42m", "property": "Bader charges", "method": {"name": "r²SCAN+U (U = 3 eV on Cu), with Bader's analysis of the density", "program": "our DFT code", "known_error": "In our tests on over 100 crystals, our DFT code's and VASP's mean charges of an element differed by 0.01 e in the median, and by about 0.3 e at most, in perchlorates, where our DFT code's match a calculation with all the electrons."}, "notes": ["Sites are numbered by element in the order of the structure's list, and are given only where an element's atoms differ by 0.05 e or more.", "A Bader charge is not an oxidation state: in a salt it's usually smaller, and in an alloy it also counts how the atoms share the space.", "Our own script averages the atoms' charges, and gives any maximum of the density on a bond between two like atoms of a non-metal or metalloid to those atoms.", "The remaining notes are on the crystal's structure and ground state.", "In our tests on ten oxides and oxychlorides of divalent Cu, the gap in r²SCAN with a U missed measured ones by 0.4 eV on average, and was from 1.0 too narrow to 0.4 too wide.", "r²SCAN+U can choose the wrong magnetic order, or give one to a crystal that really has none."], "values": {"mean_charges_e": {"Sr": 1.63, "Cu": 1.1, "C": 2.36, "O": -1.34}, "charges_of_unlike_sites_e": {"Cu1": 1.15, "Cu2": 1.04}, "mean_basin_volumes_Å3": {"Sr": 16.7, "Cu": 10.2, "C": 2.8, "O": 13.7}}, "structure": {"cell": {"a": 5.513, "c": 15.133}, "sites": [["Sr", "8h", 0, 0.5, 0.1125], ["Cu", "2a", 0, 0, 0], ["Cu", "2b", 0, 0, 0.5], ["C", "4e", 0, 0, 0.2461], ["O", "4e", 0, 0, 0.161], ["O", "8i", 0.1435, 0.1435, 0.288], ["O", "8i", 0.2478, 0.2478, 0.504]], "relaxed_in": "r²SCAN+U (U = 3 eV on Cu)", "starting_structure": "a calculated one from the Alexandria database"}, "ground_state": {"method": "r²SCAN+U", "program": "our DFT code", "energy_above_hull_meV_per_atom": 28, "magnetic_order": "ferrimagnetic"}, "notes_on_the_results": {"notes": ["The remaining notes are on the crystal's structure and ground state.", "Another structure of this formula, one from the Materials Project in space group I-4, lies 9 meV per atom below the crystal.", "Its opposed Cu moments are equal, as in an antiferromagnet, and it counts as ferrimagnetic only because no symmetry relates their sites."]}, "run_times": {"this_property": ["Our DFT code, r²SCAN+U single point with Bader charges (18 atoms, 200 k-points, spin-polarised): 33 s on 16 vCPUs (AMD EPYC)."]}}